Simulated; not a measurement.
{"formula": "V2Fe3Ru3", "space_group": "R3m", "property": "Mössbauer parameters", "of": {"nucleus": "99Ru"}, "method": {"name": "r²SCAN", "program": "dft", "known_error": "In our tests its isomer shifts missed 11 measured ones by 0.06 mm/s on average, of a range of 1.9."}, "notes": ["The parameters are for atoms at rest. Velocities are for the γ ray of 89.4 keV. The coupling is eQVzz, for the excited level's tabulated quadrupole moment Q of +231 mb (Stone, IAEA, INDC(NDS)-0833, 2021). A site's number counts its element's sites in the structure's order.", "The hyperfine field rests on the calculated magnetic order, leaves out its orbital and dipolar parts, which can be as large, and isn't given as a value. In our tests on two oxides, with parallel spins, it was 0.9 and 2.9 times the measured one.", "The isomer shift is against Ru metal, from the density at the nucleus by a straight line that is fitted to the measured shifts of 11 sites. Four of those are complex ions, which we calculated in salts of our own choice. We haven't compared this nucleus's calculated couplings with measured ones.", "The gradients are those of the magnetic state, whose order, uneven filling of the orbitals or slight distortion can give a site a gradient or an asymmetry that the structure's symmetry forbids.", "The remaining notes are on the crystal's structure and ground state.", "r²SCAN puts the magnetic metals Cr, Fe and Co too low in energy beside many of their compounds, so one that has been made can seem unstable, most of all where that element is among its competing phases.", "r²SCAN can give a metal moments that are too large, or that the real one lacks, and can choose the wrong order."], "caution": "The crystal's structure or ground state is in some doubt; see the notes after the results.", "structure": {"cell": {"a": 4.186, "c": 20.489}, "sites": [["V", "3a", 0, 0, 0], ["V", "3a", 0, 0, 0.4983], ["Fe", "3a", 0, 0, 0.124], ["Fe", "3a", 0, 0, 0.2469], ["Fe", "3a", 0, 0, 0.7507], ["Ru", "3a", 0, 0, 0.3748], ["Ru", "3a", 0, 0, 0.6246], ["Ru", "3a", 0, 0, 0.8736]], "relaxed_in": "r²SCAN", "starting_structure": "a calculated one from the Alexandria database"}, "values": {"sites": {"Ru1": {"isomer_shift_mm_per_s": -0.01, "quadrupole_coupling_mm_per_s": 0.05, "Vzz_1e21_V_per_m2": 0.67, "asymmetry": 0, "Vzz_axis": "along c (along its bonds to Fe and V)", "contact_hyperfine_field_T": null}, "Ru2": {"isomer_shift_mm_per_s": -0.06, "quadrupole_coupling_mm_per_s": 0.04, "Vzz_1e21_V_per_m2": 0.55, "asymmetry": 0, "Vzz_axis": "along c (along its bonds to Fe and V)", "contact_hyperfine_field_T": null}, "Ru3": {"isomer_shift_mm_per_s": 0.02, "quadrupole_coupling_mm_per_s": -0.05, "Vzz_1e21_V_per_m2": -0.66, "asymmetry": 0, "Vzz_axis": "along c (along its bonds to Fe and V)", "contact_hyperfine_field_T": null}}, "mean_isomer_shift_mm_per_s": -0.02}, "ground_state": {"method": "r²SCAN", "program": "dft", "energy_above_hull_meV_per_atom": 15, "magnetic_order": "ferrimagnetic"}, "notes_on_the_results": {"notes": ["At Ru1 the calculation gives a contact hyperfine field of −43.3 T, counted as positive along the crystal's net spin moment.", "At Ru2 the calculation gives a contact hyperfine field of −40.0 T, counted as positive along the crystal's net spin moment.", "At Ru3 the calculation gives a contact hyperfine field of −38.7 T, counted as positive along the crystal's net spin moment.", "By Löwdin's projections, Ru1's d orbitals hold 7.44 electrons, and dxy + dx²−y² − (dxz + dyz)/2 − dz² is 0.00, with z along the axis of Vzz; Ru2's d orbitals hold 7.43 electrons, and dxy + dx²−y² − (dxz + dyz)/2 − dz² is +0.02, with z along the axis of Vzz; Ru3's d orbitals hold 7.44 electrons, and dxy + dx²−y² − (dxz + dyz)/2 − dz² is 0.00, with z along the axis of Vzz. These counts move charge from anions to cations, so they compare only between sites with like neighbours, and to about 0.03 electron. A positive imbalance makes Vzz more positive, but uneven p orbitals, which aren't counted, often outweigh it.", "The remaining notes are on the crystal's structure and ground state.", "The ground state leaves out spin–orbit coupling, which is strong on Ru, and can change or remove the moments, and with them the order and any gap."]}, "run_times": {"this_property": ["r²SCAN single point with electric field gradients, 2 runs (8 atoms, spin-polarised): 1.7 min (2,048 k-points) and 2.6 min (4,000 k-points) on 16 vCPUs (AMD EPYC).", "r²SCAN single point (8 atoms, 864 k-points, spin-polarised): 2.7 min on 4 vCPUs (AMD EPYC).", "Together these used 80 vCPU-minutes."]}}